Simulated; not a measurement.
{"material": "amorphous Nb₃₉Hf₃₃Zr₂₈ oxide", "nominal_atomic_percent": {"Hf": 10.33, "Nb": 12.21, "O": 68.7, "Zr": 8.76}, "how_its_cells_were_made": "The learned potential PET-MAD-S 1.6 cooled 6 melts of about 98 atoms (starting temperature 4000 to 4400 K) at 88 to 97 K/ps, with its pressure corrected to DFT's, to 45% of their starting temperature, and then to 300 K in a few ps. VASP, in r²SCAN+rVV10 without spin, then relaxed each glass's atoms and volume at 0 K. Springs kept the hot anions from pairing. So fast a quench leaves more disorder than a real glass has, and the composition may really crystallise or unmix.", "cell": "Number 2 of 6. One cell's values scatter about the glass's.", "atoms_in_the_cell": {"Hf": 10, "Nb": 12, "O": 68, "Zr": 9}, "structure": {"method": "A learned potential's quench, last relaxed in r²SCAN+rVV10 by our DFT code.", "cubic_cell_side_angstrom": 10.782, "positions_angstrom": {"Hf": [[7.27, 2.83, 4.82], [8.16, 10.37, 10.02], [4.76, 10.24, 9.75], [4.15, 9.46, 6.71], [1.43, 10.77, 9.91], [3.72, 1.54, 4.83], [6.58, 1.64, 7.79], [8.0, 4.93, 8.01], [10.13, 2.09, 8.06], [3.68, 1.84, 0.97]], "Nb": [[4.84, 4.41, 8.96], [9.95, 4.89, 3.47], [5.48, 6.69, 6.31], [0.88, 0.11, 6.05], [6.69, 2.59, 0.27], [10.02, 8.13, 7.84], [2.87, 7.65, 9.4], [8.71, 0.32, 2.54], [1.55, 4.69, 5.58], [9.83, 3.14, 0.3], [10.45, 8.55, 0.6], [2.05, 5.1, 1.21]], "O": [[2.99, 9.01, 3.0], [10.02, 7.07, 10.53], [6.77, 10.42, 3.04], [8.25, 1.9, 3.4], [8.02, 3.88, 0.55], [8.56, 8.89, 8.64], [4.14, 8.41, 10.67], [10.75, 3.78, 4.78], [0.25, 8.62, 2.44], [9.42, 3.79, 9.09], [9.41, 8.18, 6.15], [0.42, 9.57, 7.38], [3.47, 6.14, 1.8], [5.41, 6.07, 4.49], [10.11, 3.45, 2.11], [7.16, 0.95, 5.9], [10.28, 10.05, 10.06], [6.1, 8.61, 6.32], [7.22, 6.09, 6.5], [8.45, 0.99, 8.49], [1.13, 1.03, 8.06], [7.85, 3.28, 6.76], [5.35, 2.69, 4.7], [5.39, 10.68, 7.81], [0.73, 5.58, 2.34], [3.76, 7.85, 5.51], [10.5, 0.48, 2.26], [4.82, 3.27, 10.6], [3.26, 1.23, 9.73], [10.78, 6.23, 4.75], [8.68, 9.49, 1.1], [0.72, 9.48, 4.77], [4.32, 7.76, 7.97], [7.99, 4.61, 3.93], [6.49, 9.14, 10.11], [6.34, 0.97, 9.86], [2.69, 3.07, 5.87], [9.15, 6.57, 2.79], [3.59, 0.96, 2.92], [4.87, 10.47, 4.87], [8.35, 1.34, 0.63], [2.92, 4.05, 9.01], [5.75, 2.27, 1.78], [10.21, 1.23, 6.18], [1.63, 1.03, 4.41], [1.53, 8.83, 10.71], [6.67, 5.91, 9.14], [6.69, 6.38, 1.25], [2.65, 5.43, 4.35], [5.4, 8.03, 2.89], [4.73, 2.59, 7.74], [7.76, 8.02, 4.22], [9.72, 6.09, 7.94], [0.76, 3.54, 7.61], [2.94, 0.41, 6.46], [2.95, 9.65, 8.74], [4.28, 6.06, 9.83], [4.77, 5.19, 7.2], [10.73, 1.76, 10.09], [1.93, 6.19, 10.34], [2.57, 3.36, 1.61], [1.83, 5.68, 7.06], [0.52, 4.3, 10.7], [4.73, 0.01, 0.88], [1.11, 7.46, 8.49], [6.71, 3.44, 9.01], [9.02, 10.13, 4.16], [1.98, 0.52, 0.99]], "Zr": [[7.08, 9.87, 5.01], [0.66, 5.31, 8.82], [4.83, 9.97, 2.7], [1.51, 10.49, 2.89], [9.9, 8.05, 4.17], [5.91, 7.19, 10.48], [7.06, 6.5, 3.18], [3.67, 7.12, 3.59], [2.69, 2.42, 7.9]]}}, "density": {"method": "The volume that VASP's r²SCAN+rVV10 gave after the learned potential's quench.", "known_error": "It was 4% from the measured density (root mean square) in 45 oxide glasses and dense films.", "g_per_cm3": 6.37}, "thermal_conductivity": {"method": "Calculated by the harmonic theory of Allen and Feldman, in r²SCAN+rVV10 without spin, by our plane-wave PAW DFT code. That relaxed the cell's atoms again at its volume, to 0.003 eV/Å, and found its force constants by perturbation theory, at 500 eV and Γ. They were interpolated to 4×4×4 wavevectors, with the long-ranged forces of the Born charges. A mode's diffusivity sums its couplings to the others by the heat flux, and we gave that sum's delta function a Gaussian's standard deviation of 1.2 meV, which is four spacings of the lower half of the modes. The modes have Bose–Einstein statistics, and the structure is frozen at every temperature. Anharmonicity, the long free paths of sound waves, any electrons' heat and a film's interfaces are left out.", "known_error": "It usually reads low, and it failed its check on films. For about 55 bulk oxide glasses at room temperature, it gave a median 0.8 of the measured value, and 0.65 to 1.1 for eight in ten. About a quarter of those were measured as diffusivities, which we multiplied by our own heat capacities. For 19 oxide and nitride films the median was 0.8 too, but that range was 0.5 to 1.6, and it predicted the changes between one laboratory's films no better than assuming none. In–Zn and In–Ga–Zn oxides read 0.45 to 0.75, and no oxide of Hf or Zr could be checked. Other temperatures are nearly unchecked, and the cold values can be much lower still, as Si₃N₄'s was at 100 K.", "at_300_k_w_per_m_k": 0.881, "along_x_y_and_z_at_300_k_w_per_m_k": [0.912, 0.856, 0.876], "by_temperature_w_per_m_k": {"100 K": 0.423, "150 K": 0.592, "200 K": 0.719, "250 K": 0.813, "300 K": 0.881, "400 K": 0.969, "500 K": 1.02, "600 K": 1.05}}, "dielectric_response": {"method": "Perturbation theory in r²SCAN+rVV10 by our DFT code, on a shifted 2×2×2 mesh, with the ions' part from the harmonic modes at Γ. One soft mode can dominate that part in a cell.", "known_error": "These weren't themselves checked against measurements. In 356 oxide cells both constants were a median 2% above those of a method in VASP, whose static constant erred by about 25% against measured oxides. That one was 1.6 to 1.8 times too high for five of nine films with much La or Zr, and only 0.4 to 0.6 of the four highest measured constants, those of Nb₂O₅, SrTa₂O₆, LaLuO₃ and a bismuth borate.", "electronic_dielectric_constant": 4.72, "static_dielectric_constant": 21.4, "mean_born_charges_e": {"Hf": 5.24, "Nb": 5.96, "O": -2.52, "Zr": 5.3}}, "run_times": ["r²SCAN+rVV10 relaxation, perturbation theory with a field and Allen–Feldman sums in our DFT code (99 atoms): 597 s on 16 vCPUs (AMD EPYC)."]}